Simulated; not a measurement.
{"formula": "Cs2KNp2S7", "space_group": "I4/mmm", "property": "electric field gradients and quadrupole couplings", "method": {"name": "r²SCAN+rVV10", "program": "dft", "known_error": "In our tests on 74 crystals, none a known magnet or with a U, 83 quadrupole couplings lay typically 10% from the measured ones, but small ones can be far off, and in four salts with nearly degenerate d orbitals Fe's Mössbauer splittings were mostly 1.6 to 3 times too large."}, "notes": ["The gradients are for atoms at rest. Vzz is the tensor's principal value of largest size. A coupling is the size of eQVzz/h, for the isotope's tabulated quadrupole moment Q (Stone, IAEA, INDC(NDS)-0833, 2021). A site's number counts its element's sites in the structure's order.", "Spin–orbit coupling is left out, which can move the gradients at and beside Np. In our tests it moved some heavy elements' by next to nothing, and Bi's in Bi₂Se₃ by over half.", "The remaining notes are on the crystal's structure and ground state.", "A partly filled 5f shell has several states in r²SCAN, and a calculation can end in one that is up to 0.1 eV per atom above the lowest, with another gap and another ranking of the magnetic orders.", "The ground state's moments on neptunium are the spins alone, without the orbital moments that spin–orbit coupling brings. The real moments on neptunium, and their order, may be quite different, or they may vanish.", "r²SCAN puts the filled 5f levels of neptunium too high and the empty ones too low, which can close a gap.", "r²SCAN+rVV10 can give a metal moments that are too large, or that the real one lacks, and can choose the wrong order."], "caution": "Some of these results are doubtful; see the notes after them.", "structure": {"cell": {"a": 5.173, "c": 27.264}, "sites": [["Cs", "4e", 0, 0, 0.1855], ["K", "2a", 0, 0, 0], ["Np", "4e", 0, 0, 0.4061], ["S", "2b", 0, 0, 0.5], ["S", "4e", 0, 0, 0.3163], ["S", "8g", 0, 0.5, 0.0911]], "relaxed_in": "r²SCAN+rVV10", "starting_structure": "a calculated one from the Alexandria database"}, "values": {"sites": {"Cs": {"Vzz_1e21_V_per_m2": 0.5, "asymmetry": 0.55, "isotope": "133Cs", "quadrupole_coupling_size_MHz": 0.041, "highest_NQR_line_MHz": 0.009}, "K": {"Vzz_1e21_V_per_m2": -0.15, "asymmetry": 0.5, "Vzz_axis": "along c", "isotope": "39K", "quadrupole_coupling_size_MHz": 0.217, "highest_NQR_line_MHz": 0.113}, "Np": {"Vzz_1e21_V_per_m2": null}, "S1": {"Vzz_1e21_V_per_m2": 3.38, "asymmetry": 0.29, "isotope": "33S", "quadrupole_coupling_size_MHz": 5.66, "highest_NQR_line_MHz": 2.87}, "S2": {"Vzz_1e21_V_per_m2": -0.95, "asymmetry": 0.28, "isotope": "33S", "quadrupole_coupling_size_MHz": 1.6, "highest_NQR_line_MHz": 0.809}, "S3": {"Vzz_1e21_V_per_m2": 1.35, "asymmetry": 0.06, "isotope": "33S", "quadrupole_coupling_size_MHz": 2.26, "highest_NQR_line_MHz": 1.13}}}, "ground_state": {"method": "r²SCAN+rVV10", "program": "dft", "energy_above_hull_meV_per_atom": 118, "magnetic_order": "antiferromagnetic"}, "notes_on_the_results": {"notes": ["In 10²¹ V/m², Vzz comes out as +4.98 (asymmetry 0.53) at Np. That isn't given as a value, since the f shell may be partly filled, and this calculation can't be relied on for which of its orbitals are filled.", "At Cs, S1, S2 and S3, a coarser mesh of k-points may change the gradient by up to a quarter, or by 0.04 × 10²¹ V/m² where it is small.", "The gradients are those of the magnetic state, whose order, uneven filling of the orbitals or slight distortion can give a site a gradient or an asymmetry that the structure's symmetry forbids. Where it makes a site's atoms differ, the largest is given. Vzz runs from −0.59 to +1.35 at S3. An NQR line leaves out the hyperfine field of that order, which would split it.", "The remaining notes are on the crystal's structure and ground state.", "Spin–orbit coupling takes the ground state's density of states at the Fermi level from 0.18 to 0.25 per eV per atom."]}, "run_times": {"this_property": ["r²SCAN+rVV10 single point with electric field gradients, 2 runs (12 atoms, spin-polarised): 4.0 min (240 k-points) and 7.2 min (560 k-points) on 16 vCPUs (Intel Xeon)."]}}